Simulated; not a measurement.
{"material": "amorphous SiO₂/largely crystalline HfO₂ with an oxide layer of 50% Ba and 50% Sc", "family": "dipole layers between amorphous silica and largely crystalline hafnia", "design": {"dopant": "Sc", "codopant": "Ba", "share": 50}, "added_cations_1e14_per_cm2": {"Ba": 3.63, "Sc": 3.63}, "method": "Learned potentials made this structure. NEP89 quenched the two films, and PET-MAD relaxed them, and then, with every mass set to 25 u, melted the middle of the stack at 5000 K, held it at 3200 K for 4.5 ps, cooled it to 1400 K in 9 ps and then to 100 K, and relaxed it. r²SCAN at 500 eV (PAW, Γ point, dipole correction) then relaxed it for up to 12 steps, towards 0.12 eV/Å. Atoms tagged 0 stayed where the potentials put them, and those tagged 2 moved as one body. The undoped stacks' and crystalline oxides' values were calculated beforehand in the DFT code, with the same PAW files. A threshold shift is the vacuum step of a blank, which is the same stack with a layer of HfO₂, less this stack's.", "check_against_measurements": "This method missed its check: for six elements, differences between mean shifts were 0.32 V off, where 0.25 was allowed and predicting no change gives 0.44. That supports a large change's direction, and not its size. The other quantities are unchecked. No measured shift was compared for Ba. Measured with Sc alone, in other stacks: −0.05 V for a whole film of its oxide, with fixed charge taken out (Adachi et al., ECS Transactions 11(4), 157, 2007).", "limits": "There is no silicon channel, gate metal or fixed charge, and the layer was put at the interface by hand. The potentials have no explicit long-range electrostatics. PET-MAD's energies favour large dipoles more than r²SCAN's do, so it probably exaggerates differences between layers. The slab's free faces can set its gap. The melt's height is fixed by an assumed volume for each oxide, which the added thickness mostly repeats.", "note": "This is one small glass. Its step scatters from glass to glass by 0.6 to 1.2 V, depending on the layer, so only the mean of many is a prediction. A state's shares are as the DFT code divides it among the atoms, and another division would give other shares.", "zero_of_the_shifts": "The blank only adds HfO₂ to HfO₂, which should shift nothing, yet its vacuum step lies 0.26 ± 0.05 V from that of the stack with no layer, for an unknown cause. So the zero of these shifts is unsure by about that much, and those from the blank were mostly more negative than the measured ones.", "threshold_shift_of_all_cells_V": {"mean": -0.88, "standard_error": 0.081, "cells": 128, "mean_from_the_stack_with_no_layer": -0.615}, "r2SCAN": {"vacuum_step_hafnia_less_silica_eV": 0.441, "slab_gap_eV": 3.42, "highest_filled_state_shares": {"O": 0.94, "Si": 0.0, "Hf": 0.04, "Sc": 0.01, "Ba": 0.01}, "lowest_empty_state_shares": {"O": 0.62, "Si": 0.34, "Hf": 0.0, "Sc": 0.01, "Ba": 0.03}, "threshold_shift_V": -1.671, "largest_force_left_eV_per_angstrom": 0.229, "dopants": {"Ba": {"effective_coordination_number": 5.31, "oxygen_bond_angstrom": 2.677, "share_of_its_oxygens_on_Si": 0.65, "share_of_its_oxygens_on_Hf": 0.3}, "Sc": {"effective_coordination_number": 4.44, "oxygen_bond_angstrom": 2.04, "share_of_its_oxygens_on_Si": 0.44, "share_of_its_oxygens_on_Hf": 0.62}}, "Si_O_Si_bridges": 42, "oxygens_on_one_Si": 11, "O_O_bonds": 0}, "structure_from_the_learned_potentials": {"cell_angstrom": [10.5, 10.5, 29.0], "elements": "O Si O O Si Si O O O O O Si O Si O Si O O Si O O O O Si Si O Si O Si O Si O O O Si Si O O Si O O O Si O Si O Si Si Si O O O Si Si O O O Si O O O O O O O Si O O O O O O O O O Hf Hf O O O O O O O O Hf O O O O O O O Hf O O O O O O Hf Hf O O O O Hf O Hf Hf O O O Hf Hf O O O O Hf O O O Hf O Hf O O O Hf Hf Hf O Hf O Hf O Hf Hf Hf Hf O O Hf O Sc O Sc Ba Ba O Ba Ba O O Sc O O O O Sc O", "tags": "100000110010011000101101101111001010101110010001001100001110001000001010212211122222122112221212211112211111122111121221112122222222221111221111111111111111111111", "positions_angstrom": [[8.333, 9.429, 9.549], [5.124, 1.172, 6.14], [5.323, 3.706, 8.478], [8.865, 1.651, 5.843], [7.66, 2.62, 6.362], [10.136, 1.412, 6.813], [8.707, 3.094, 13.039], [1.59, 9.564, 10.31], [8.237, 4.099, 6.109], [4.528, 6.225, 8.484], [0.993, 1.549, 15.752], [8.641, 9.618, 7.97], [7.549, 8.554, 5.118], [4.011, 2.44, 12.887], [3.068, 2.466, 11.575], [0.167, 6.698, 8.504], [8.772, 8.165, 7.268], [3.753, 8.69, 8.945], [2.502, 9.644, 9.097], [9.89, 0.076, 7.691], [9.52, 1.887, 10.568], [5.124, 1.243, 12.626], [0.75, 8.021, 7.708], [9.19, 5.646, 10.806], [2.348, 0.882, 15.1], [2.434, 0.303, 8.004], [7.114, 8.866, 10.537], [7.725, 8.362, 11.898], [2.319, 3.698, 10.862], [3.381, 4.522, 9.941], [5.025, 7.752, 8.528], [9.002, 6.321, 5.299], [6.092, 1.996, 10.243], [10.246, 2.674, 7.841], [9.021, 1.783, 12.16], [6.013, 2.256, 8.675], [7.649, 0.874, 12.106], [3.163, 4.462, 7.08], [10.256, 2.924, 9.522], [1.717, 4.743, 11.933], [5.935, 9.991, 10.765], [3.552, 1.296, 5.76], [1.809, 5.321, 6.778], [3.127, 1.954, 14.151], [9.44, 5.14, 6.328], [1.423, 5.681, 8.331], [2.34, 0.419, 6.394], [0.738, 5.401, 13.126], [8.935, 7.883, 5.659], [7.305, 10.165, 7.245], [2.228, 9.938, 14.377], [10.031, 0.948, 13.14], [4.047, 4.688, 8.472], [1.264, 8.144, 6.158], [5.156, 1.198, 7.778], [0.493, 4.634, 6.058], [6.168, 7.813, 9.663], [6.177, 0.923, 11.453], [1.336, 2.929, 9.841], [9.471, 5.82, 7.805], [0.996, 1.225, 5.988], [10.416, 8.448, 5.255], [7.633, 5.665, 10.872], [2.024, 6.709, 5.912], [6.22, 2.295, 5.65], [6.49, 9.203, 6.197], [7.465, 2.416, 7.966], [5.609, 8.139, 7.052], [10.077, 6.932, 9.987], [2.268, 9.375, 5.871], [9.728, 4.365, 9.958], [5.518, 10.246, 5.462], [4.511, 5.003, 23.832], [0.461, 4.976, 20.188], [6.995, 10.251, 22.064], [8.47, 3.252, 23.451], [9.616, 6.807, 19.666], [5.694, 8.495, 20.255], [8.275, 6.863, 18.093], [1.745, 3.248, 22.065], [4.513, 8.5, 23.829], [6.992, 3.253, 22.069], [9.718, 3.26, 21.864], [4.513, 1.502, 23.829], [0.522, 3.332, 18.103], [5.88, 5.003, 22.359], [4.471, 10.254, 21.872], [5.192, 1.464, 20.291], [8.391, 1.574, 19.552], [1.746, 6.748, 22.068], [2.071, 1.496, 23.879], [9.765, 1.504, 23.817], [5.575, 10.192, 18.347], [0.632, 4.999, 22.35], [0.414, 1.513, 20.051], [7.325, 8.503, 23.88], [2.07, 4.996, 23.881], [8.621, 1.892, 15.915], [3.152, 4.94, 20.172], [8.477, 5.071, 19.907], [1.574, 1.505, 17.942], [0.635, 8.498, 22.348], [4.467, 6.754, 21.873], [3.438, 5.934, 17.858], [8.449, 8.594, 19.929], [5.947, 3.123, 18.225], [7.45, 1.71, 17.664], [4.262, 7.139, 14.57], [6.985, 8.529, 18.5], [0.636, 1.498, 22.348], [7.326, 1.501, 23.879], [2.922, 8.48, 16.766], [6.188, 0.972, 16.07], [9.563, 10.324, 19.608], [4.55, 3.268, 19.698], [2.071, 8.5, 23.879], [3.185, 8.263, 19.739], [6.994, 6.751, 22.069], [1.748, 10.249, 22.062], [1.856, 4.874, 18.641], [8.391, 3.552, 17.904], [5.764, 6.845, 18.386], [9.764, 5.004, 23.825], [9.59, 3.312, 19.622], [9.766, 8.5, 23.82], [8.471, 6.75, 23.452], [4.466, 3.257, 21.874], [9.718, 6.753, 21.863], [7.324, 5.001, 23.882], [3.216, 3.248, 23.458], [8.472, 10.25, 23.449], [5.883, 1.501, 22.357], [9.721, 10.252, 21.863], [3.218, 10.248, 23.455], [0.435, 8.599, 20.164], [7.056, 5.065, 18.327], [2.663, 0.118, 18.991], [4.313, 6.586, 19.742], [3.217, 6.748, 23.458], [5.884, 8.502, 22.357], [4.338, 10.104, 19.878], [6.334, 5.303, 16.388], [5.739, 4.963, 20.12], [1.716, 8.642, 18.426], [3.152, 0.821, 16.526], [2.562, 7.979, 14.821], [0.382, 10.198, 17.99], [4.841, 10.126, 16.551], [5.544, 6.075, 12.038], [10.395, 8.812, 12.025], [1.31, 6.844, 13.657], [6.589, 3.338, 14.83], [8.118, 9.946, 15.184], [0.45, 4.324, 14.276], [0.772, 6.76, 18.32], [10.061, 2.559, 14.637], [2.958, 2.954, 18.511], [8.176, 10.178, 17.865], [9.898, 5.852, 12.267], [6.151, 8.531, 16.412], [4.985, 6.749, 16.425], [4.776, 3.82, 13.099]]}, "structure_after_r2SCAN": {"cell_angstrom": [10.5, 10.5, 29.0], "elements": "O Si O O Si Si O O O O O Si O Si O Si O O Si O O O O Si Si O Si O Si O Si O O O Si Si O O Si O O O Si O Si O Si Si Si O O O Si Si O O O Si O O O O O O O Si O O O O O O O O O Hf Hf O O O O O O O O Hf O O O O O O O Hf O O O O O O Hf Hf O O O O Hf O Hf Hf O O O Hf Hf O O O O Hf O O O Hf O Hf O O O Hf Hf Hf O Hf O Hf O Hf Hf Hf Hf O O Hf O Sc O Sc Ba Ba O Ba Ba O O Sc O O O O Sc O", "tags": "100000110010011000101101101111001010101110010001001100001110001000001010212211122222122112221212211112211111122111121221112122222222221111221111111111111111111111", "positions_angstrom": [[8.384, 9.374, 9.533], [5.124, 1.172, 6.14], [5.323, 3.706, 8.478], [8.865, 1.651, 5.843], [7.66, 2.62, 6.362], [10.136, 1.412, 6.813], [9.19, 2.922, 12.84], [1.667, 9.643, 10.362], [8.237, 4.099, 6.109], [4.528, 6.225, 8.484], [1.27, 1.04, 15.463], [8.641, 9.618, 7.97], [7.549, 8.554, 5.118], [4.057, 2.25, 12.655], [3.426, 2.308, 11.157], [0.167, 6.698, 8.504], [8.772, 8.165, 7.268], [3.753, 8.69, 8.945], [2.564, 9.709, 9.144], [9.89, 0.076, 7.691], [9.584, 1.719, 10.379], [5.216, 1.077, 12.574], [0.75, 8.021, 7.708], [9.341, 5.545, 10.853], [2.55, 0.462, 14.625], [2.434, 0.303, 8.004], [7.202, 8.771, 10.528], [7.84, 8.331, 11.895], [2.428, 3.491, 10.73], [3.331, 4.56, 9.901], [5.025, 7.752, 8.528], [9.002, 6.321, 5.299], [6.163, 1.963, 10.228], [10.246, 2.674, 7.841], [9.25, 1.57, 11.992], [6.013, 2.256, 8.675], [7.74, 0.894, 12.084], [3.163, 4.462, 7.08], [10.338, 2.846, 9.485], [1.789, 4.302, 11.941], [6.051, 9.934, 10.701], [3.552, 1.296, 5.76], [1.809, 5.321, 6.778], [2.862, 1.663, 13.556], [9.44, 5.14, 6.328], [1.423, 5.681, 8.331], [2.34, 0.419, 6.394], [0.936, 5.129, 13.103], [8.935, 7.883, 5.659], [7.305, 10.165, 7.245], [2.401, 9.508, 13.916], [10.224, 0.596, 12.842], [4.047, 4.688, 8.472], [1.264, 8.144, 6.158], [5.156, 1.198, 7.778], [0.493, 4.634, 6.058], [6.206, 7.759, 9.638], [6.288, 0.848, 11.399], [1.43, 2.748, 9.719], [9.471, 5.82, 7.805], [0.996, 1.225, 5.988], [10.416, 8.448, 5.255], [7.789, 5.574, 10.924], [2.024, 6.709, 5.912], [6.22, 2.295, 5.65], [6.49, 9.203, 6.197], [7.465, 2.416, 7.966], [5.609, 8.139, 7.052], [10.151, 6.872, 10.016], [2.268, 9.375, 5.871], [9.884, 4.288, 9.976], [5.518, 10.246, 5.462], [5.228, 4.617, 23.281], [1.139, 4.6, 19.638], [7.712, 9.866, 21.513], [9.187, 2.867, 22.9], [10.296, 6.412, 19.118], [6.406, 8.125, 19.697], [8.931, 6.471, 17.542], [2.462, 2.863, 21.514], [5.23, 8.115, 23.277], [7.709, 2.868, 21.518], [10.435, 2.875, 21.313], [5.23, 1.116, 23.278], [1.14, 2.983, 17.554], [6.597, 4.617, 21.808], [5.188, 9.868, 21.32], [5.898, 1.106, 19.745], [9.069, 1.15, 19.049], [2.462, 6.363, 21.516], [2.788, 1.111, 23.328], [10.482, 1.119, 23.266], [6.347, 9.921, 17.864], [1.349, 4.614, 21.799], [1.136, 1.121, 19.456], [8.042, 8.118, 23.329], [2.787, 4.611, 23.329], [8.963, 1.52, 15.468], [3.828, 4.568, 19.624], [9.152, 4.704, 19.359], [2.167, 1.131, 17.501], [1.352, 8.113, 21.797], [5.184, 6.369, 21.322], [4.073, 5.592, 17.31], [9.133, 8.187, 19.386], [6.508, 2.757, 17.617], [7.96, 1.242, 17.218], [4.739, 6.83, 14.076], [7.664, 8.145, 17.949], [1.352, 1.113, 21.796], [8.043, 1.116, 23.328], [3.62, 8.168, 16.288], [6.612, 0.577, 15.579], [10.215, 9.912, 19.072], [5.202, 2.891, 19.152], [2.788, 8.115, 23.328], [3.894, 7.9, 19.244], [7.711, 6.366, 21.518], [2.465, 9.864, 21.511], [2.514, 4.491, 18.103], [8.968, 3.113, 17.442], [6.415, 6.47, 17.851], [10.481, 4.619, 23.274], [10.226, 2.934, 19.078], [10.482, 8.115, 23.269], [9.188, 6.365, 22.901], [5.182, 2.872, 21.323], [10.435, 6.368, 21.312], [8.04, 4.616, 23.331], [3.933, 2.862, 22.907], [9.189, 9.865, 22.898], [6.6, 1.116, 21.806], [10.438, 9.867, 21.312], [3.935, 9.863, 22.904], [1.132, 8.19, 19.65], [7.717, 4.697, 17.773], [3.482, -0.273, 18.299], [4.989, 6.204, 19.22], [3.934, 6.362, 22.907], [6.6, 8.117, 21.806], [5.071, 9.729, 19.354], [6.947, 4.984, 15.848], [6.42, 4.571, 19.556], [2.396, 8.248, 17.968], [3.635, 0.516, 15.821], [3.047, 7.637, 14.463], [1.08, 9.76, 17.535], [5.279, 9.792, 16.192], [5.539, 5.817, 11.873], [10.778, 8.576, 12.114], [1.68, 6.53, 13.476], [6.881, 2.94, 14.435], [8.337, 9.576, 14.527], [0.669, 4.156, 14.327], [1.44, 6.392, 17.77], [10.446, 2.275, 14.447], [3.583, 2.573, 17.996], [8.849, 9.761, 17.311], [10.11, 5.699, 12.284], [6.63, 8.204, 15.936], [5.562, 6.407, 15.944], [4.757, 3.611, 13.049]]}, "run_times": ["melt and quench of 2 cells with the learned potential PET-MAD, 64 runs (162 atoms): 1,989 to 7,762 s each on 4 vCPUs (AMD EPYC, Intel Xeon).", "r²SCAN relaxation, 128 runs (162 atoms): 109 to 644 s each on 16 vCPUs (AMD EPYC, Intel Xeon).", "HSE06 single point, 4 runs (162 atoms): 524 to 730 s each on 16 vCPUs (AMD EPYC)."]}